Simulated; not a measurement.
{"formula": "YScCr2O8", "space_group": "F222", "property": "magnetic ordering temperature, exchange couplings and magnons", "method": {"name": "r²SCAN+U (U = 1 eV on Cr) fit to collinear orders' energies, with a classical Monte Carlo", "program": "The DFT code and UppASD 6.0.2", "known_error": "On oxides and fluorides with a U it was mostly too low, and came within a quarter of the measured ordering temperature for 7 of 9 in our first test but only 1 of 11 in a second, where it gave 0.1 to 2 times the measured one, and it was far too high for a ferromagnetic iodide."}, "notes": ["The couplings are from the energies of collinear orders, with the relaxed crystal held. 19 runs were made, in cells of up to 24 atoms. The k-meshes have 75 to 125 points.", "The Curie–Weiss temperature is much rougher than an ordering temperature, and can have the wrong sign where couplings compete.", "A coupling's neighbours are the number of such pairs that an atom of its first site has, on average.", "With the same couplings, quantum spins S would have mean-field and Curie–Weiss temperatures (S + 1)/S times as large as these classical ones.", "With a U the couplings and magnons may still be too strong. Classical spins order too low, which can hide that in the temperature.", "An element's sites are numbered as they come in the structure.", "The remaining notes are on the crystal's structure and ground state.", "r²SCAN+U can choose the wrong magnetic order, or give one to a crystal that really has none.", "With a U, an order of the d orbitals can distort a crystal far more than it really does."], "caution": "Some of these results are doubtful; see the notes after them.", "structure": {"cell": {"a": 6.14, "b": 9.797, "c": 9.885}, "sites": [["Y", "4a", 0, 0, 0], ["Sc", "4d", 0.25, 0.25, 0.75], ["Cr", "4b", 0, 0, 0.5], ["Cr", "4c", 0.25, 0.25, 0.25], ["O", "16k", 0.0681, 0.1561, 0.1625], ["O", "16k", 0.1722, 0.0942, 0.5969]], "relaxed_in": "r²SCAN+U (U = 1 eV on Cr)", "starting_structure": "a calculated one from the Alexandria database"}, "values": {"curie_temperature_K": 52, "mean_field_temperature_K": 73, "curie_weiss_temperature_K": 73, "model_keeps_the_order": true, "magnon_bandwidth_meV": 70, "spin_wave_stiffness_meV_Å2": 105, "exchange_stiffness_pJ_per_m": 0.57, "mean_spins_with_what_they_induce_μB": {"Cr1": 1.0, "Cr2": 1.0}, "chief_couplings": [{"pair": "Cr1–Cr2", "distance_Å": 3.8, "neighbours": 4, "J_meV": 3.91}, {"pair": "Cr1–Cr2", "distance_Å": 5.77, "neighbours": 4, "J_meV": 0.46}, {"pair": "Cr1–Cr1", "distance_Å": 5.78, "neighbours": 4, "J_meV": 0.32}, {"pair": "Cr1–Cr1", "distance_Å": 5.82, "neighbours": 4, "J_meV": 0.43}, {"pair": "Cr1–Cr1", "distance_Å": 6.14, "neighbours": 2, "J_meV": -0.29}, {"pair": "Cr2–Cr2", "distance_Å": 5.78, "neighbours": 4, "J_meV": 0.2}, {"pair": "Cr2–Cr2", "distance_Å": 5.82, "neighbours": 4, "J_meV": 0.22}, {"pair": "Cr2–Cr2", "distance_Å": 6.14, "neighbours": 2, "J_meV": -0.6}]}, "ground_state": {"method": "r²SCAN+U", "program": "dft", "energy_above_hull_meV_per_atom": 64, "magnetic_order": "ferromagnetic"}, "notes_on_the_results": {"notes": ["They are fitted to E = −Σ J e·e over pairs of unit vectors, so a positive J favours parallel spins. There are 10 couplings, out to 7.0 Å, which take in those of longer bonds. Of the couplings, 2 are too small to tell from none, and taken as none. The fit misses the energies by 0.13 meV per spin, where those energies span 18 meV per spin. With only 7 of the couplings it misses by 0.28, so the others may be standing in for something else, and the results are rough.", "All of one atom's couplings add up to: Cr1 +19.9, Cr2 +18.0 meV.", "In the model this order is stable against every small turn, so no spiral, canting or other order lies lower.", "The magnons are from linear spin-wave theory without anisotropy. Their stiffness is the geometric mean of three principal values that run from 65 to 140 meV Å².", "The remaining notes are on the crystal's structure and ground state.", "The crystal's structure is within 0.1 Å of space group I-4m2.", "The crystal's relaxation began in space group I-4m2 with 12 atoms in the primitive cell, and didn't keep that symmetry.", "In our tests on oxides of tetravalent or pentavalent Cr, so narrow a gap in r²SCAN with a U was typically a quarter of HSE06's. So it may be several times too narrow, though the only one that we could set against measurement was too wide."]}, "run_times": {"this_property": ["r²SCAN+U single point, 17 runs (24 atoms, 75 k-points, spin-polarised): 14 to 38 s each on 16 vCPUs (AMD EPYC), summing to 7.0 min.", "r²SCAN+U single point, 2 runs (12 atoms, 5×5×5 k-mesh, spin-polarised): 20 to 23 s each on 4 vCPUs (AMD EPYC).", "UppASD, classical Heisenberg Monte Carlo temperature scan with the model's ground state and spin waves (2 spins and 18 couplings per cell, supercells of some thousands of spins): 15 s on 16 vCPUs (Intel Xeon).", "Together these used 2.0 vCPU-hours."]}}